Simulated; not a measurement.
{"formula": "LaMgPd", "space_group": "Pnma", "property": "optical response and colour of a metal", "method": {"name": "r²SCAN", "program": "dft", "known_error": "In our tests on 21 metals, its reflectance near 633 nm missed the measured one by 4 percentage points in the median, but by 19 to 28 in copper, TiN and AuAl₂, and in an earlier test by 38 in VN."}, "notes": ["The spectrum is that of independent particles, without local fields or spin–orbit coupling. The free electrons' damping isn't calculated, but taken as 0.1 eV. The transitions between bands are smeared by 0.1 eV, and their lifetimes, which would smooth peaks and dips, are left out.", "A reflectance is a flat surface's at normal incidence, and the colour is that of its mirror reflection in daylight. They and ε are means over polarisations. The film is free-standing and has that mean ε, and the sunlight is AM1.5G. The sphere is far smaller than the wavelength, and a value for a range is a mean over photon energy. The dip is the lowest clear local minimum from 390 to 750 nm, and its place is only rough.", "r²SCAN misplaces the f levels of La, so the transitions from or to them are unreliable.", "The lowest plasmon is taken as the first energy at which ε₁ rises through zero with an ε₂ under 2, or under 5 if that zero is sharp. The strongest peak of energy loss can lie far higher. Over 8 eV ε₁ often grazes zero, so the plasmon can be many eV wide, and another zero could have counted. Its energy hasn't been tested against measurement."], "structure": {"cell": {"a": 7.42, "b": 4.406, "c": 8.776}, "sites": [["La", "4c", 0.0464, 0.25, 0.1813], ["Mg", "4c", 0.129, 0.25, 0.5594], ["Pd", "4c", 0.2526, 0.25, 0.8812]], "relaxed_in": "r²SCAN", "starting_structure": "a calculated one from the Alexandria database"}, "values": {"unscreened_plasma_energy_of_free_electrons_eV": 3.43, "least_unscreened_plasma_energy_over_polarisations_eV": 2.56, "polarisation_of_plasmon_and_onset": "along b", "lowest_plasmon_eV": 11.11, "interband_onset_eV": null, "reflectance_percent": {"450 nm": 48, "550 nm": 55, "633 nm": 57, "650 nm": 58}, "permittivity_at_633_nm": {"ε1": -5.1, "ε2": 15}, "dip_in_reflectance": {"wavelength_nm": 400, "reflectance_percent": 41}, "interband_ε2": {"0.5 eV": 72, "0.75 eV": 55, "1 eV": 39, "1.25 eV": 25, "1.5 eV": 17, "2 eV": 14, "3 eV": 8.7, "5 eV": 5.5}, "plasmonic_quality_−ε1/ε2_at_633_nm": 0.34, "colour_CIELAB": {"L*": 79, "a*": 0, "b*": 7, "C*": 7}, "sunlight_absorbed_by_an_opaque_piece_percent": 39, "daylight_through_a_10_nm_film_percent": 33, "width_of_hyperbolic_range_eV": 0.0, "absorption_of_a_small_sphere_in_water_um2_per_um3": {"400 to 700 nm": 23, "700 to 1350 nm": 6.0}, "mean_interband_ε2_from_800_to_2500_nm": 40}, "ground_state": {"method": "r²SCAN", "program": "dft", "energy_above_hull_meV_per_atom": 12, "magnetic_order": "none"}, "notes_on_the_results": {"notes": ["The free electrons' plasma energy is 3.43 eV (3.3 along a, 4.2 along b and 2.6 along c). The plasmon is given for light polarised along b, where the crystal conducts best. With the transitions between bands, the lowest plasmon lies at 11.11 eV, where that polarisation's ε₁ rises through zero and ε₂, with the free electrons' part, is 0.90.", "For light polarised along b, the ε₂ of the transitions between bands is already over 1 at 0.3 eV, the lowest energy that is looked at, so no onset is given. A clear window, in which it stays under 1 just above the plasmon, is looked for only where the plasmon lies under 5 eV.", "At 633 nm, depending on the polarisation, it reflects 54% along a, 57% along b and 60% along c, a contrast of 5 points by the unrounded values.", "The absorption of a small sphere of it in water has no strong, clear peak between 0.5 and 5 eV, but rises to 87 μm² per μm³ by 5 eV. The sphere's plasmon needs ε₁ near −3.5 and a small ε₂.", "From 2.97 eV to 3.34 eV, ε₁ is negative for one polarisation and positive for another, and that is the widest of several such stretches. But to count as hyperbolic it has to be larger in size than ε₂ in both, and no such range is 0.05 eV wide. Within that stretch it comes nearest at 3.09 eV, where ε is 1.2 + 11i along a, −0.87 + 7.9i along b and −0.87 + 8.6i along c.", "The remaining notes are on the crystal's structure and ground state.", "The crystal lies 12 meV per atom above another structure of this formula, one from the Materials Project in space group P-62m."]}, "run_times": {"this_property": ["r²SCAN single point with independent-particle optics (12 atoms, 224 k-points, 112-point k-mesh for the optics, 228 bands, k·p interpolation between the k-points): 4.7 min on 4 vCPUs (Intel Xeon)."]}}